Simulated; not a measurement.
{"formula": "ZnCr5S8", "space_group": "I-4m2", "property": "piezoelectric response", "method": {"name": "PBEsol+U (U = 2.8 eV on Cr), from the Berry phases and stresses of strained cells, the Born charges and the vibrations at Γ, at 0 K", "program": "dft", "known_error": "In our tests of r²SCAN on three crystals like wurtzite, d₃₃ was 2 to 20% from the measured one, and a soft crystal's coefficients, or those whose electrons' and atoms' parts largely cancel, can be much further off; none of those tests was on a magnet or was in PBEsol+U."}, "notes": ["The remaining notes are on the crystal's structure and ground state.", "r²SCAN can choose the wrong magnetic order, or give one to a crystal that really has none."], "caution": "Some of these results are doubtful; see the notes after them.", "values": {"largest_longitudinal_e_C_per_m2": null, "largest_longitudinal_d_pC_per_N": null, "largest_shear_d_pC_per_N": null, "size_of_hydrostatic_d_pC_per_N": null, "largest_longitudinal_g_mV_m_per_N": null, "largest_thickness_coupling_k2_percent": null, "largest_shear_thickness_coupling_k2_percent": null, "largest_clamped_film_e31f_C_per_m2": null, "largest_harvesting_figure_GPa": null, "e_C_per_m2": null, "d_pC_per_N": null}, "structure": {"cell": {"a": 7.228, "c": 9.652}, "sites": [["Zn", "2a", 0, 0, 0], ["Cr", "2c", 0, 0.5, 0.25], ["Cr", "8i", 0.2506, 0, 0.3755], ["S", "8i", 0.2195, 0, 0.6263], ["S", "8i", 0.2746, 0, 0.1282]], "relaxed_in": "r²SCAN", "starting_structure": "a calculated one from the Alexandria database"}, "ground_state": {"method": "r²SCAN", "program": "dft", "energy_above_hull_meV_per_atom": 19, "magnetic_order": "ferromagnetic"}, "notes_on_the_results": {"notes": ["Those differ slightly, which adds to the error of any difference between the runs, and can by itself fail a check.", "No reliable coefficients were found. In r²SCAN the gap is under 0.3 eV, so the crystal was relaxed again in PBEsol+U, with a U of 2.8 eV on Cr. These results are for that crystal, and the structure that is given is the one from which it began. The new cell is 1.2% smaller, and its gap on the k-mesh is 0.05 eV. A strained cell's Berry phase couldn't be found, as happens where a gap nearly closes.", "Its numbers would have been too unsure to count in any case. In PBEsol+U the gap is only 0.05 eV, under our limit of 0.1 eV, below which the response to a field may not be converged.", "The remaining notes are on the crystal's structure and ground state.", "The crystal's relaxation began in space group F-43m with 14 atoms in the primitive cell, and didn't keep that symmetry.", "The gap depends on the magnetic order: on the k-points of the final runs in r²SCAN, an order with opposed spins at +6.9 meV per Cr has a gap about 0.5 eV wider than the given order's.", "Calculated moments can open a gap as narrow as this crystal's in one that is really a metal, as r²SCAN's do in TaSe₂, though a real gap may also be wider."]}, "run_times": {"this_property": ["r²SCAN+U single point, 6 runs (28 atoms, 36 k-points, spin-polarised): 45 s to 1.8 min each on 4 vCPUs (AMD EPYC), summing to 7.3 min.", "r²SCAN+U single point, 2 runs (28 atoms, spin-polarised): 24 s (72 k-points) and 26 s (128 k-points) on 16 vCPUs (AMD EPYC).", "r²SCAN+U search for the lowest filling of the orbitals (28 atoms, 4 k-points, spin-polarised, light settings): 39 s on 4 vCPUs (AMD EPYC).", "r²SCAN+U relaxation (28 atoms, 36 k-points, spin-polarised, 6 steps): 35 s on 16 vCPUs (AMD EPYC).", "PBEsol+U single point, 7 runs (spin-polarised): from 34 s (14 atoms, 7×7×7 k-mesh) to 86 s (28 atoms, 36 k-points) on 4 vCPUs (AMD EPYC), summing to 6.5 min.", "PBEsol+U single point (28 atoms, 192 k-points, spin-polarised): 35 s on 16 vCPUs (AMD EPYC).", "PBEsol+U search for the lowest filling of the orbitals (28 atoms, 4 k-points, spin-polarised, light settings): 30 s on 4 vCPUs (AMD EPYC).", "PBEsol+U relaxation (28 atoms, 72 k-points, spin-polarised, 6 steps): 40 s on 16 vCPUs (AMD EPYC).", "PBEsol+U single point with band energies, 2 runs (14 atoms, 7×7×7 k-mesh, spin-polarised): 15 s (bands at 12 k-points) and 27 s (bands at 107 k-points) on 16 vCPUs (AMD EPYC).", "PBEsol+U DFPT Γ-point phonons, permittivity and Born charges with their ground state (14 atoms, 144 k-points, further k-points of its own for the field's response, spin-polarised): 2.7 min on 16 vCPUs (Intel Xeon).", "PBEsol+U single point with Berry-phase polarisation, 2 runs (14 atoms, 7×7×7 k-mesh, spin-polarised): 89 s to 2.6 min each on 16 vCPUs (AMD EPYC).", "PBEsol+U single point with Berry-phase polarisation (14 atoms, 7×7×7 k-mesh, spin-polarised): 45 s on 16 vCPUs (AMD EPYC).", "PBEsol+U single point with Berry-phase polarisation, stopped by an error, 2 runs (14 atoms, 7×7×7 k-mesh, spin-polarised): 44 to 51 s each on 16 vCPUs (AMD EPYC).", "Together these used 4.3 vCPU-hours."]}}